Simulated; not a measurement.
{"formula": "Y5SiBi4", "space_group": "I4/m", "property": "optical response and colour of a metal", "method": {"name": "r²SCAN+rVV10", "program": "dft", "known_error": "In our tests on 21 metals, its reflectance near 633 nm missed the measured one by 4 percentage points in the median, but by 19 to 28 in copper, TiN and AuAl₂, and in an earlier test by 38 in VN."}, "notes": ["The spectrum is that of independent particles, without local fields or spin–orbit coupling. The free electrons' damping isn't calculated, but taken as 0.1 eV. The transitions between bands are smeared by 0.1 eV, and their lifetimes, which would smooth peaks and dips, are left out.", "A reflectance is a flat surface's at normal incidence, and the colour is that of its mirror reflection in daylight. They and ε are means over polarisations. The film is free-standing and has that mean ε, and the sunlight is AM1.5G. The sphere is far smaller than the wavelength, and a value for a range is a mean over photon energy. The dip is the lowest clear local minimum from 390 to 750 nm, and its place is only rough.", "The lowest plasmon is taken as the first energy at which ε₁ rises through zero with an ε₂ under 2, or under 5 if that zero is sharp. The strongest peak of energy loss can lie far higher. Over 8 eV ε₁ often grazes zero, so the plasmon can be many eV wide, and another zero could have counted. Its energy hasn't been tested against measurement."], "values": {"unscreened_plasma_energy_of_free_electrons_eV": 2.98, "polarisation_of_plasmon_and_onset": "none, as they are those of the mean ε", "lowest_plasmon_eV": 14.72, "interband_onset_eV": null, "reflectance_percent": {"450 nm": 37, "550 nm": 33, "633 nm": 34, "650 nm": 34}, "permittivity_at_633_nm": {"ε1": 5.0, "ε2": 8.9}, "dip_in_reflectance": {"wavelength_nm": 520, "reflectance_percent": 33}, "interband_ε2": {"0.5 eV": 14, "0.75 eV": 27, "1 eV": 20, "1.25 eV": 14, "1.5 eV": 11, "2 eV": 8.7, "3 eV": 11, "5 eV": 9.2}, "colour_CIELAB": {"L*": 65, "a*": 2, "b*": -3, "C*": 4}, "sunlight_absorbed_by_an_opaque_piece_percent": 58, "daylight_through_a_10_nm_film_percent": 44, "width_of_hyperbolic_range_eV": 0.0, "absorption_of_a_small_sphere_in_water_um2_per_um3": {"400 to 700 nm": 13, "700 to 1350 nm": 9.1}, "mean_interband_ε2_from_800_to_2500_nm": 19}, "structure": {"cell": {"a": 9.802, "c": 6.213}, "sites": [["Y", "2a", 0, 0, 0], ["Y", "8h", 0.2175, 0.4029, 0], ["Si", "2b", 0, 0, 0.5], ["Bi", "8h", 0.0934, 0.6965, 0]], "relaxed_in": "r²SCAN+rVV10", "starting_structure": "a calculated one from the Alexandria database"}, "ground_state": {"method": "r²SCAN+rVV10", "program": "dft", "energy_above_hull_meV_per_atom": 86, "magnetic_order": "none"}, "notes_on_the_results": {"notes": ["The mean ε₁ first rises through zero at 0.48 eV, but with an ε₂ of 20 that is too damped to count as a plasmon. The lowest zero that is sharp, or has little loss, is the plasmon at 14.72 eV.", "Up to 8 eV, the mean ε₂ of the transitions between bands has local peaks of 27 at 0.8 eV and 12 at 4.5 eV. It is already over 1 at 0.3 eV, the lowest energy that is looked at, so no onset is given. A clear window, in which it stays under 1 just above the plasmon, is looked for only where the plasmon lies under 5 eV.", "At 633 nm, depending on the polarisation, it reflects 36% across c and 31% along c, a contrast of 5 points.", "The absorption of a small sphere of it in water has no strong, clear peak between 0.5 and 5 eV, but rises to 57 μm² per μm³ by 5 eV. The sphere's plasmon needs ε₁ near −3.5 and a small ε₂."]}, "run_times": {"this_property": ["r²SCAN+rVV10 single point with independent-particle optics (10 atoms, 256 k-points, 128-point k-mesh for the optics, 166 bands, k·p interpolation between the k-points): 33 s on 16 vCPUs (Intel Xeon)."]}}